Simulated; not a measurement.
{"formula": "Rb3MgH5", "space_group": "I4/mcm", "property": "phonon spectrum", "method": {"name": "harmonic phonons by finite displacements in r²SCAN", "program": "The DFT code for the forces and phonopy 4.13 for the interpolation, with our own scripts for the force constants and sums", "known_error": "In our tests of r²SCAN on insulators without moments, the highest optical frequency at Γ, without any longitudinal shift, was typically 1.3% from the measured one (91 crystals) and the entropy at 298 K 1.2% (62), with nine in ten within about 6 and 4%, but one soft polar mode was 30% too low."}, "notes": ["The force constants are from frozen waves at 4 distinct wavevectors, on a superlattice that is at least 15 Å across.", "The LO–TO splitting is from Born charges and ε∞ found by perturbation theory with r²SCAN.", "The sums over the modes are given whether or not the crystal survives to each temperature, and leave out anharmonicity and thermal expansion.", "An instability between the calculated wavevectors could be missed, as could a weak one to a uniform strain.", "The Debye temperature is that of a Debye spectrum with the same mean frequency, and can lie far from the usual one, which rests on the sound waves.", "The dispersion's lines are in the reciprocal axes of the conventional cell, and run from Γ up to the wave that doubles the primitive cell. A point with * is interpolated, which is least sure for the lowest branches, and can make a real mode imaginary. At ζ = 0 the longitudinal modes have their shift for that direction.", "Wavevectors q are in the reciprocal axes of the conventional cell.", "The remaining notes are on the crystal's structure and ground state.", "The gap in r²SCAN is typically 20 to 30% too narrow, by our tests."], "structure": {"cell": {"a": 7.886, "c": 12.295}, "sites": [["Rb", "4a", 0, 0, 0.25], ["Rb", "8h", 0.1795, 0.6795, 0], ["Mg", "4b", 0, 0.5, 0.25], ["H", "4c", 0, 0, 0], ["H", "16l", 0.1308, 0.6308, 0.3418]], "relaxed_in": "r²SCAN", "starting_structure": "a calculated one from the Materials Project"}, "values": {"has_imaginary_modes": false, "highest_frequency_cm-1": 1372, "optical_frequencies_at_gamma_cm-1": [44, 44, 51, 54, 54, 55, 55, 63, 66, 70, 74, 81, 81, 82, 87, 140, 140, 141, 141, 156, 180, 234, 234, 256, 298, 330, 330, 434, 446, 549, 549, 552, 572, 574, 616, 616, 631, 631, 661, 673, 685, 693, 693, 1243, 1243, 1258, 1258, 1259, 1269, 1357, 1363], "frequencies_at_zone_boundary_cm-1": {"q = (1/2, 0, 1/2)": [39, 39, 43, 43, 54, 54, 56, 56, 64, 64, 67, 67, 70, 70, 73, 73, 89, 89, 138, 138, 143, 143, 164, 164, 268, 268, 286, 286, 300, 300, 464, 464, 554, 554, 576, 576, 600, 600, 615, 615, 660, 660, 698, 698, 731, 731, 1242, 1242, 1262, 1262, 1280, 1280, 1363, 1363], "q = (1/2, 1/2, 0)": [42, 44, 47, 48, 50, 52, 56, 57, 59, 60, 64, 69, 73, 76, 81, 81, 82, 88, 133, 136, 140, 153, 164, 171, 189, 244, 257, 278, 332, 374, 437, 492, 527, 558, 571, 574, 581, 586, 615, 628, 631, 631, 716, 725, 732, 752, 1240, 1245, 1260, 1261, 1274, 1281, 1361, 1367], "q = (0, 0, 1)": [44, 44, 47, 47, 48, 50, 50, 60, 62, 63, 65, 65, 72, 73, 83, 83, 88, 92, 133, 133, 138, 138, 171, 178, 203, 210, 210, 272, 346, 346, 485, 547, 548, 574, 574, 595, 595, 607, 609, 609, 621, 628, 703, 707, 726, 726, 1240, 1240, 1260, 1262, 1262, 1309, 1360, 1372]}, "dispersion_cm-1": {"(ζ, 0, 0)": {"ζ = 0": [0, 0, 0, 44, 44, 51, 54, 55, 55, 56, 63, 66, 70, 74, 81, 81, 81, 87, 140, 141, 141, 156, 166, 180, 234, 235, 256, 298, 330, 330, 434, 446, 549, 552, 572, 574, 613, 616, 631, 631, 661, 673, 685, 689, 693, 760, 1243, 1243, 1258, 1259, 1269, 1301, 1357, 1363], "ζ = 1/2*": [37, 40, 45, 47, 51, 53, 58, 58, 58, 61, 66, 71, 71, 72, 73, 74, 87, 89, 137, 137, 141, 152, 156, 169, 248, 275, 279, 282, 305, 308, 453, 475, 546, 561, 573, 574, 600, 607, 614, 624, 635, 680, 684, 707, 718, 746, 1240, 1244, 1260, 1262, 1279, 1284, 1361, 1365], "ζ = 1": [44, 44, 47, 47, 48, 50, 50, 60, 62, 63, 65, 65, 72, 73, 83, 83, 88, 92, 133, 133, 138, 138, 171, 178, 203, 210, 210, 272, 346, 346, 485, 547, 548, 574, 574, 595, 595, 607, 609, 609, 621, 628, 703, 707, 726, 726, 1240, 1240, 1260, 1262, 1262, 1309, 1360, 1372]}, "(ζ, ζ, 0)": {"ζ = 0": [0, 0, 0, 44, 44, 51, 54, 55, 55, 56, 63, 66, 70, 74, 81, 81, 81, 87, 140, 141, 141, 156, 166, 180, 234, 235, 256, 298, 330, 330, 434, 446, 549, 552, 572, 574, 613, 616, 631, 631, 661, 673, 685, 689, 693, 760, 1243, 1243, 1258, 1259, 1269, 1301, 1357, 1363], "ζ = 1/4*": [27, 31, 44, 45, 46, 52, 53, 55, 59, 60, 64, 68, 72, 74, 75, 78, 86, 87, 138, 139, 140, 156, 160, 173, 237, 267, 271, 283, 309, 331, 437, 464, 536, 563, 572, 575, 594, 601, 624, 631, 648, 661, 695, 700, 717, 759, 1241, 1244, 1260, 1260, 1270, 1293, 1362, 1362], "ζ = 1/2": [42, 44, 47, 48, 50, 52, 56, 57, 59, 60, 64, 69, 73, 76, 81, 81, 82, 88, 133, 136, 140, 153, 164, 171, 189, 244, 257, 278, 332, 374, 437, 492, 527, 558, 571, 574, 581, 586, 615, 628, 631, 631, 716, 725, 732, 752, 1240, 1245, 1260, 1261, 1274, 1281, 1361, 1367]}, "(0, 0, ζ)": {"ζ = 0": [0, 0, 0, 44, 44, 51, 54, 54, 55, 55, 63, 66, 70, 75, 81, 81, 81, 87, 140, 140, 141, 141, 180, 181, 234, 234, 256, 298, 330, 330, 446, 502, 549, 549, 552, 572, 616, 616, 631, 631, 661, 673, 685, 693, 693, 724, 1243, 1243, 1258, 1258, 1269, 1311, 1357, 1363], "ζ = 1/2*": [28, 28, 42, 47, 47, 52, 54, 54, 59, 59, 63, 64, 66, 78, 82, 82, 86, 87, 137, 137, 140, 140, 176, 180, 221, 221, 256, 264, 339, 339, 465, 525, 549, 558, 558, 584, 612, 612, 615, 615, 647, 652, 691, 711, 711, 719, 1242, 1242, 1260, 1260, 1264, 1310, 1358, 1368], "ζ = 1": [44, 44, 47, 47, 48, 50, 50, 60, 62, 63, 65, 65, 72, 73, 83, 83, 88, 92, 133, 133, 138, 138, 171, 178, 203, 210, 210, 272, 346, 346, 485, 547, 548, 574, 574, 595, 595, 607, 609, 609, 621, 628, 703, 707, 726, 726, 1240, 1240, 1260, 1262, 1262, 1309, 1360, 1372]}}, "density_of_states": {"bin_width_cm-1": 100, "percent_of_modes": [33, 11, 7, 4, 3, 10, 10, 6, 0, 0, 0, 0, 11, 4]}, "mean_frequency_cm-1": 440, "mean_frequency_by_element_cm-1": {"Rb": 65, "Mg": 213, "H": 711}, "debye_temperature_of_the_mean_frequency_K": 844, "widest_gap_cm-1": 479, "branch_groups": [{"branches": 18, "range_cm-1": [0, 92], "kinetic_energy_percent": {"Rb": 97}}, {"branches": 6, "range_cm-1": [133, 181], "kinetic_energy_percent": {"Mg": 82, "H": 11}}, {"branches": 6, "range_cm-1": [189, 374], "kinetic_energy_percent": {"H": 98}}, {"branches": 16, "range_cm-1": [434, 760], "kinetic_energy_percent": {"H": 97}}, {"branches": 2, "range_cm-1": [1239, 1245], "kinetic_energy_percent": {"H": 97}}, {"branches": 4, "range_cm-1": [1258, 1311], "kinetic_energy_percent": {"H": 97}}, {"branches": 2, "range_cm-1": [1357, 1372], "kinetic_energy_percent": {"H": 100}}], "zero_point_energy_meV_per_atom": 81.9, "vibrational_free_energy_meV_per_atom": {"50 K": 81, "100 K": 77, "200 K": 60, "298 K": 36, "600 K": -70, "1000 K": -262}, "vibrational_entropy_J_per_K_mol_atoms": {"50 K": 5.2, "100 K": 11.4, "200 K": 20.0, "298 K": 26.4, "600 K": 40.1, "1000 K": 51.7}, "isochoric_heat_capacity_J_per_K_mol_atoms": {"50 K": 7.2, "100 K": 10.7, "200 K": 14.6, "298 K": 17.3, "600 K": 21.7, "1000 K": 23.5}, "isochoric_specific_heat_at_298_K_J_per_g_K": 0.546, "mean_on_site_force_constant_N_per_m": {"Rb": 26, "Mg": 137, "H": 38}, "rms_displacement_along_one_axis_at_298_K_Å": {"Rb": 0.169, "Mg": 0.146, "H": 0.244}, "rms_displacement_along_one_axis_at_0_K_Å": {"Rb": 0.058, "Mg": 0.07, "H": 0.183}, "rms_displacement_by_axis_at_298_K_Å": {"Rb": {"c": 0.172, "perpendicular to c": 0.168}, "Mg": {"c": 0.13, "perpendicular to c": 0.153}, "H": {"c": 0.239, "perpendicular to c": 0.246}}}, "ground_state": {"method": "r²SCAN", "program": "dft", "energy_above_hull_meV_per_atom": 15, "magnetic_order": "none"}, "notes_on_the_results": {"notes": ["The optical frequencies at Γ are without the shift of the longitudinal modes, which takes none above the highest.", "The zone's boundary is listed only where a wave doubles the cell. The softest mode there has 95% of its kinetic energy on Rb. Rb moves furthest.", "The remaining notes are on the crystal's structure and ground state.", "The crystal's relaxation began in space group P4/ncc with 36 atoms in the primitive cell, and ended within 0.03 Å of the higher symmetry of space group I4/mcm."]}, "run_times": {"this_property": ["r²SCAN single point (18 atoms, 4×4×4 k-mesh): 10 s on 4 vCPUs (AMD EPYC).", "r²SCAN single point, 42 runs: from 7 s (18 atoms, 4×4×4 k-mesh) to 21 s (36 atoms, 32 k-points) on 16 vCPUs (AMD EPYC), summing to 10 min.", "r²SCAN DFPT permittivity and Born charges with their ground state (18 atoms, 3×3×3 k-mesh, further k-points of its own for the field's response): 12 s on 16 vCPUs (AMD EPYC).", "phonopy, phonon spectrum and thermal properties from given force constants (18 atoms): 5 s on 4 vCPUs (AMD EPYC).", "phonopy, phonon density of states from given force constants (18 atoms): 3 s on 4 vCPUs (AMD EPYC).", "phonopy, phonon dispersion from given force constants (18 atoms): 2 s on 4 vCPUs (AMD EPYC).", "Together these used 2.9 vCPU-hours."]}}